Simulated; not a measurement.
{"formula": "Ag3VCl2F6", "space_group": "C2/m", "property": "refractive index and optical absorption", "method": {"name": "r²SCAN by independent particles, moved to HSE06's gap, without excitons, local fields, phonons or spin–orbit coupling", "program": "dft", "known_error": "In our tests on 54 crystals with direct gaps over 1.2 eV, it missed the refractive index measured below the gap by 3% on average, while Abbe numbers were about a quarter too high, and absorption near the edge was often only half the measured."}, "notes": ["The onsets share the error of HSE06's gap. In our tests on nine compounds of Cu with an early transition metal, HSE06 was usually too wide, by 0.3 eV on average, and in two such oxides of Ag it was within 0.25.", "Coordinates of k are in the reciprocal axes of the conventional cell.", "The remaining notes are on the crystal's structure and ground state.", "r²SCAN puts Cu's and Ag's filled d levels too high, so such a compound's gap is typically 1 to 2 eV too narrow, and can close."], "caution": "Some of these results are doubtful; see the notes after them.", "values": {"refractive_index_at_long_wavelengths": 2.25, "electronic_permittivity": 5.1, "refractive_index_at_589_nm": 1.19, "refractive_index_at_589_nm_by_polarisation": {"at 3° from a": 0.96, "along b": 0.99, "nearly perpendicular to the ab plane": 1.62}, "birefringence_at_long_wavelengths": 0.425, "birefringence_at_589_nm": 0.666, "abbe_number": null, "onset_of_direct_absorption_at_1_per_μm_eV": 1.34, "onset_above_band_gap_eV": 0.08, "onset_of_direct_absorption_at_10_per_μm_eV": 1.54, "direct_absorption_at_589_nm_per_μm": 19, "efficiency_of_an_ideal_solar_cell_0.5_μm_thick_by_direct_absorption_percent": 29.9}, "structure": {"cell": {"a": 13.177, "b": 6.646, "c": 4.578, "beta": 90.29}, "sites": [["Ag", "2a", 0, 0, 0], ["Ag", "4f", 0.25, 0.25, 0.5], ["V", "2d", 0, 0.5, 0.5], ["Cl", "4i", 0.1848, 0, 0.1505], ["F", "4i", 0.3911, 0, 0.7316], ["F", "8j", 0.0599, 0.3072, 0.7154]], "relaxed_in": "r²SCAN", "starting_structure": "a calculated one from the Alexandria database"}, "ground_state": {"method": "r²SCAN", "program": "dft", "energy_above_hull_meV_per_atom": 0, "magnetic_order": "none"}, "notes_on_the_results": {"notes": ["Every transition is moved up by 0.66 eV, which makes the least direct gap 1.26 eV, as in HSE06. That is also its band gap.", "The transition across r²SCAN's least direct gap, at the zone-boundary point k = (1, 0, −0.5), is forbidden or nearly so: its Kane energy 2|p|²/m is under 0.01 eV. No transition at that point up to 3.0 eV higher has a mean Kane energy of 1 eV.", "Some polarisation reaches 1 per μm at 1.29 eV, and at 1.40 eV all of them do, a spread of 0.11 eV. The first polarisation lies along a and the last at 12° from c, 81° apart.", "Up to 8 eV, the mean ε₂, smoothed by 0.1 eV, has peaks of 8.5 at 1.7 eV, 1.7 at 2.7 eV, 3.4 at 5.8 eV and 2.2 at 6.8 eV.", "Light of 589 nm lies above the direct gap, so the index there is the real part of a complex one, which we haven't tested and which can change fast with the wavelength. The mean index rises by 0.2384 from 656 to 486 nm, for an Abbe number of 0.8, which doesn't count, since the crystal absorbs at or near those wavelengths.", "The mean indices, the absorption, its onsets and the efficiency are from n and k averaged over the three principal polarisations, whose permittivities are the eigenvalues of the complex tensor. The electronic permittivity is the mean of those eigenvalues in the static limit, and so needn't be the mean index squared. At 589 nm the three polarisations have indices of 0.96, 0.99 and 1.62, and coefficients 4πk/λ of 41, 14 and 1.6 per μm. The onsets that are given for single polarisations are for linear ones, which needn't be these. Where the polarisations differ much, a real film or powder can be far from their mean, depending on its grains' size and orientation. Strong transitions at lower photon energies push at least one polarisation's ε₁ near or below zero there. Local fields and those transitions' lifetimes would move and weaken that resonance, so the values at this wavelength are only rough.", "Sunlight (AM1.5G) offers 37.1 mA/cm² above the band gap of 1.26 eV, of which a film 500 nm thick on a mirror, with no reflection at its front, absorbs 33.8. With only the radiative loss of a perfect absorber with that gap, a film's efficiency would be 29.9%. That is as uncertain as the absorption near the edge.", "The shift exceeds the gap that it corrects, so the strength of the absorption near the edge is uncertain."]}, "run_times": {"this_property": ["HSE06 single point with band energies (12 atoms, 64 k-points, bands at 4 k-points): 60 s on 16 vCPUs (Intel Xeon).", "r²SCAN single point with independent-particle optics (12 atoms, 160 k-points, 80-point k-mesh for the optics, 109 bands, k·p interpolation between the k-points): 64 s on 4 vCPUs (Intel Xeon).", "r²SCAN single point with independent-particle optics (12 atoms, 160 k-points, 1 k-point for the optics, 22 empty bands): 32 s on 4 vCPUs (Intel Xeon).", "Together these used 22 vCPU-minutes."]}}